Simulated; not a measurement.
{"formula": "La3EuO4Cl4", "space_group": "Pmm2", "property": "refractive index and optical absorption", "method": {"name": "r²SCAN by independent particles, moved to HSE06's gap, without excitons, local fields, phonons or spin–orbit coupling", "program": "dft", "known_error": "We have no test on magnets, and in our tests on 54 other crystals with direct gaps over 1.2 eV, it missed the refractive index measured below the gap by 3% on average."}, "notes": ["Spin–orbit coupling, which is left out, splits a partly filled f shell, and may change the gap and this spectrum markedly.", "The onsets share the error of HSE06's gap. We have no test on trivalent europium, whose empty 4f level may set the gap, and in our tests on three chalcogenides of divalent europium, whose gaps start from 4f levels, HSE06 was 1 to 1.5 eV narrower than the measured gap.", "Coordinates of k are in the reciprocal axes of the conventional cell.", "The remaining notes are on the crystal's structure and ground state.", "r²SCAN puts Eu's filled 4f levels too high, which narrows the gap of a compound of divalent Eu or closes it, and its volume can be 5% too small. It also binds trivalent Eu too weakly, by about 0.6 eV for each Eu atom beyond its usual error, in our test against measurement.", "Beside the open 4f shell of trivalent Ce, Eu or Yb, the gap in r²SCAN usually opens at the 4f levels, and was 4 to 8 times too narrow in our tests on five oxides.", "r²SCAN can choose the wrong magnetic order, or give one to a crystal that really has none."], "caution": "Some of these results are doubtful; see the notes after them.", "structure": {"cell": {"a": 4.076, "b": 8.146, "c": 6.937}, "sites": [["La", "1a", 0, 0, 0], ["La", "2h", 0.5, 0.2521, 0.3536], ["Eu", "1b", 0, 0.5, 0.0108], ["O", "1c", 0.5, 0, 0.177], ["O", "1d", 0.5, 0.5, 0.1748], ["O", "2g", 0, 0.2555, 0.1759], ["Cl", "1a", 0, 0, 0.5452], ["Cl", "1b", 0, 0.5, 0.5513], ["Cl", "2h", 0.5, 0.2538, 0.8115]], "relaxed_in": "r²SCAN", "starting_structure": "a guess, made by putting other elements into another crystal's structure, and relaxing or resizing it with learned potentials"}, "values": {"refractive_index_at_long_wavelengths": 1.93, "electronic_permittivity": 3.74, "refractive_index_at_589_nm": 1.99, "refractive_index_at_589_nm_by_polarisation": {"along a": 2.04, "along b": 2.0, "along c": 1.93}, "birefringence_at_long_wavelengths": 0.074, "birefringence_at_589_nm": 0.118, "abbe_number": null, "onset_of_direct_absorption_at_1_per_μm_eV": 2.75, "onset_above_band_gap_eV": 0.03, "onset_of_direct_absorption_at_10_per_μm_eV": 2.95, "direct_absorption_at_589_nm_per_μm": 0, "efficiency_of_an_ideal_solar_cell_0.5_μm_thick_by_direct_absorption_percent": 7.8}, "ground_state": {"method": "r²SCAN", "program": "dft", "energy_above_hull_meV_per_atom": 7, "magnetic_order": "ferromagnetic", "kind_of_order_is_decided_in_this_method": false}, "notes_on_the_results": {"notes": ["Every transition is moved up by 2.36 eV, which makes the least direct gap 2.73 eV, as in HSE06. That is also its band gap, to within 0.02 eV.", "The transition across r²SCAN's least direct gap, at the zone-boundary point k = (0, 0.5, 0.5), is forbidden or nearly so: its Kane energy 2|p|²/m is under 0.01 eV. No transition at that point up to 3.0 eV higher has a mean Kane energy of 1 eV.", "Some polarisation reaches 1 per μm at 2.73 eV, and at 2.93 eV all of them do, a spread of 0.20 eV. By axis, it is first reached at 2.76 eV along a, 2.73 eV along b and 2.93 eV along c.", "Up to 10 eV, the mean ε₂, smoothed by 0.1 eV, has peaks of 0.93 at 2.9 eV and 0.44 at 4.3 eV.", "The mean index rises by 0.0772 from 656 to 486 nm, for an Abbe number of 12.8, which doesn't count, since the crystal absorbs at or near those wavelengths.", "Sunlight (AM1.5G) offers 3.8 mA/cm² above the band gap of 2.72 eV, of which a film 500 nm thick on a mirror, with no reflection at its front, absorbs 3.5. With only the radiative loss of a perfect absorber with that gap, a film's efficiency would be 7.8%. That is as uncertain as the absorption near the edge.", "The shift exceeds the gap that it corrects, so the strength of the absorption near the edge is uncertain. Where that absorption is strong, the index is uncertain too, even at long wavelengths. In a magnet one shift for all transitions is crude, and those within an ion's own shell, which colour many such crystals, are missing. r²SCAN misplaces the f levels of La and Eu, so the transitions from or to them are unreliable.", "The remaining notes are on the crystal's structure and ground state.", "Its Eu has a moment of about 6 μB, which marks it as trivalent, or nearly so. The real trivalent ion has no moment in its ground state, since its orbital moment, which is left out here, cancels its spin. r²SCAN also puts its one empty majority-spin 4f level at or just above the Fermi level, which closes any real gap or makes it far too narrow.", "The magnetic order is undecided, since the lowest states are too close to rank with confidence."]}, "run_times": {"this_property": ["HSE06 single point with band energies (12 atoms, 45 k-points, bands at 8 k-points, spin-polarised): 48 s on 16 vCPUs (Intel Xeon).", "r²SCAN single point with independent-particle optics (12 atoms, 200 k-points, 100-point k-mesh for the optics, 148 bands, k·p interpolation between the k-points, spin-polarised): 71 s on 16 vCPUs (Intel Xeon).", "r²SCAN single point with independent-particle optics (12 atoms, 200 k-points, 1 k-point for the optics, 63 empty bands, spin-polarised): 1.7 min on 16 vCPUs (Intel Xeon).", "Together these used 59 vCPU-minutes."]}}